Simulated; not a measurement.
{"formula": "Tb2TiO5", "space_group": "Pnma", "property": "band gap under pressure", "method": {"name": "r²SCAN, from cells of slightly less and more volume with the shape and atoms relaxed, at 0 K", "program": "our DFT code", "known_error": "In our tests of r²SCAN on nine mostly stiff crystals without moments, the gap's dE/d ln V was on average 1.0 eV from the measured one and its dE/dP 7 meV per GPa, though a soft crystal's error per GPa can be many times that; none of those tests used our PAW files with 4f in the core."}, "notes": ["With 4f held in the core, the band edges are those of the other electrons, and the real crystal may have a 4f level between them.", "The remaining notes are on the crystal's structure and ground state.", "Tb is calculated as trivalent, with its 4f electrons held in the core, so their moment and levels are left out. Its PAW file is pslibrary's, regenerated with an added f projector that was set by agreement with VASP.", "Tb's filled 4f level can really lie above the anions' bands, and narrow the gap greatly.", "The gap in r²SCAN is usually too narrow, unless a real 4f level lies inside it."], "caution": "The crystal's structure or ground state is in some doubt; see the notes after the results.", "values": {"gap_slope_with_pressure_meV_per_GPa": 10.7, "gap_slope_with_log_volume_eV": -1.59, "least_direct_gap_slope_with_log_volume_eV": -1.47, "hydrostatic_bulk_modulus_GPa": 149}, "structure": {"cell": {"a": 10.381, "b": 3.704, "c": 11.275}, "sites": [["Tb", "4c", 0.1145, 0.25, 0.2233], ["Tb", "4c", 0.1367, 0.25, 0.5558], ["Ti", "4c", 0.1745, 0.25, 0.8802], ["O", "4c", 0.008, 0.25, 0.8455], ["O", "4c", 0.2238, 0.25, 0.0419], ["O", "4c", 0.257, 0.25, 0.7298], ["O", "4c", 0.2643, 0.25, 0.3829], ["O", "4c", 0.4933, 0.25, 0.1049]], "relaxed_in": "r²SCAN", "starting_structure": "a calculated one from the Materials Project"}, "ground_state": {"method": "r²SCAN", "program": "our DFT code", "energy_above_hull_meV_per_atom": 0, "band_gap_eV": 3.88, "magnetic_order_without_4f_moments": "none"}, "notes_on_the_results": {"notes": ["With 2% less and more volume (steps of 0.02 in ln V), and the shape and atoms relaxed, the pressure changes by +3.10 and −2.86 GPa, which is a bulk modulus of 149 GPa. Each 1% of volume changes a by 0.43%, b by 0.29% and c by 0.28%.", "The r²SCAN gap changes by +33 meV when squeezed and by −31 meV when stretched, so dE/d ln V is −1.59 eV and dE/dP is 10.7 meV per GPa.", "The least direct gap changes by +29 meV when squeezed and by −30 meV when stretched, so its dE/d ln V is −1.47 eV and its dE/dP is 9.9 meV per GPa.", "The remaining notes are on the crystal's structure and ground state.", "Learned potentials relaxed some other structures of this formula and put them higher, and DFT didn't calculate them, so one may still be lower."]}, "run_times": {"this_property": ["Our DFT code, r²SCAN relaxation in a fixed cell, 6 runs (32 atoms, 90 k-points): from 18 s (2 steps) to 38 s (6 steps) on 16 vCPUs (AMD EPYC), summing to 3.0 min.", "Our DFT code, r²SCAN single point with band energies, 3 runs (32 atoms, 24 k-points): from 11 s to 16 s (both of those: bands at 37 k-points) on 16 vCPUs (AMD EPYC), summing to 39 s.", "Together these used 59 vCPU-minutes."]}}